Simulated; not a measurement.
{"formula": "Er4RhIn", "space_group": "F-43m", "property": "Bader charges", "method": {"name": "r²SCAN, with Bader's analysis of the density", "program": "our DFT code", "known_error": "In our tests on ten compounds of lanthanides with 4f in the core, our DFT code's charge on the lanthanide was 0.03 to 0.08 e higher than VASP's, and no other element's differed by more."}, "notes": ["Sites are numbered by element in the order of the structure's list, and are given only where an element's atoms differ by 0.05 e or more.", "A Bader charge is not an oxidation state: in a salt it's usually smaller, and in an alloy it also counts how the atoms share the space.", "Our own script averages the atoms' charges, and gives any maximum of the density on a bond between two like atoms of a non-metal or metalloid to those atoms.", "Electrons between the atoms, as in an electride, count as an atom's unless the density has a maximum there.", "The remaining notes are on the crystal's structure and ground state.", "Er is calculated as trivalent, with its 4f electrons held in the core, so their moment and levels are left out. Its PAW file is pslibrary's, regenerated with an added f projector that was set by agreement with VASP."], "values": {"mean_charges_e": {"Er": 1.02, "Rh": -2.51, "In": -1.55}, "charges_of_unlike_sites_e": {"Er1": 1.26, "Er2": 0.79, "Er3": 1.09}, "mean_basin_volumes_Å3": {"Er": 21.5, "Rh": 31.8, "In": 34.0}, "electrons_outside_the_atoms_per_formula_unit": null}, "structure": {"cell": {"a": 13.449}, "sites": [["Er", "16e", 0.0992, 0.0992, 0.0992], ["Er", "24f", 0.3114, 0, 0], ["Er", "24g", 0.5606, 0.25, 0.25], ["Rh", "16e", 0.8922, 0.8922, 0.8922], ["In", "16e", 0.3331, 0.3331, 0.3331]], "relaxed_in": "r²SCAN", "starting_structure": "a calculated one from the Materials Project"}, "ground_state": {"method": "r²SCAN", "program": "our DFT code", "energy_above_hull_meV_per_atom": 0, "magnetic_order_without_4f_moments": "none"}, "notes_on_the_results": {"notes": ["The density has maxima away from the nuclei, whose electrons belong to no atom.", "Some maxima of the density away from the nuclei are so faint that a small change of the density could remove them, so we give no value for the electrons outside the atoms. Summed over a formula unit's atoms, the charges equal the number of those electrons, so the mean charges share that doubt.", "The remaining notes are on the crystal's structure and ground state.", "In r²SCAN the crystal came out without moments, but a metal with much Er can have a lower state with weak 5d moments, as the element has. Its formation energy, and any height above the hull, would then be slightly too high."]}, "run_times": {"this_property": ["Our DFT code, r²SCAN single point with Bader charges (24 atoms, 6×6×6 k-mesh): 42 s on 16 vCPUs (AMD EPYC)."]}}